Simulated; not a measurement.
{"formula": "K2PtH4", "space_group": "P4_2/mnm", "property": "band gap under pressure", "method": {"name": "r²SCAN, from cells of slightly less and more volume with the shape and atoms relaxed, at 0 K", "program": "dft", "known_error": "In our tests of r²SCAN on nine mostly stiff crystals without moments, the gap's dE/d ln V was on average 1.0 eV from the measured one and its dE/dP 7 meV per GPa, though a soft crystal's error per GPa can be many times that."}, "notes": ["The slopes leave out spin–orbit coupling, which can change them.", "The remaining notes are on the crystal's structure and ground state.", "The gap in r²SCAN is typically 20 to 30% too narrow, by our tests.", "With spin–orbit coupling a gap in r²SCAN is usually too narrow, so it needn't be nearer the real one than the gap without."], "structure": {"cell": {"a": 5.583, "c": 8.107}, "sites": [["K", "4d", 0, 0.5, 0.25], ["Pt", "2a", 0, 0, 0], ["H", "4e", 0, 0, 0.2032], ["H", "4f", 0.2088, 0.2088, 0]], "relaxed_in": "r²SCAN", "starting_structure": "a calculated one from the Materials Project"}, "values": {"gap_slope_with_pressure_meV_per_GPa": 72.4, "gap_slope_with_log_volume_eV": -1.3, "least_direct_gap_slope_with_log_volume_eV": -1.3, "hydrostatic_bulk_modulus_GPa": 17.9}, "ground_state": {"method": "r²SCAN", "program": "dft", "energy_above_hull_meV_per_atom": 0, "band_gap_eV": 3.62, "band_gap_with_spin_orbit_eV": 3.3, "magnetic_order": "none"}, "notes_on_the_results": {"notes": ["With 2% less and more volume (steps of 0.02 in ln V), and the shape and atoms relaxed, the pressure changes by +0.38 and −0.34 GPa, which is a bulk modulus of 17.9 GPa. Each 1% of volume changes a by 0.30% and c by 0.40%.", "The r²SCAN gap changes by +26 meV when squeezed and by −26 meV when stretched, so dE/d ln V is −1.30 eV and dE/dP is 72.4 meV per GPa.", "The least direct gap changes by +26 meV when squeezed and by −26 meV when stretched, so its dE/d ln V is −1.30 eV and its dE/dP is 72.9 meV per GPa."]}, "run_times": {"this_property": ["r²SCAN relaxation in a fixed cell, 5 runs (14 atoms, 150 k-points): from 4 s (1 step) to 9 s (3 steps) on 16 vCPUs (AMD EPYC), summing to 35 s.", "r²SCAN single point with band energies, 3 runs (14 atoms, 36 k-points, bands at 28 k-points): 9 to 10 s each on 4 vCPUs (AMD EPYC), summing to 28 s.", "Together these used 11 vCPU-minutes."]}}